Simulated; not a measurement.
{"formula": "Bi2W2O9", "space_group": "Pbcn", "property": "point defect", "of": {"defect": "interstitial H"}, "method": {"name": "HSE06 supercell at one k-point, with the atoms held where r²SCAN left them after a search in PBEsol, and corrected for its size", "program": "VASP 6.6.1, with our DFT code for the band gap and the permittivities, and pydefect 0.10.1 for the correction", "known_error": "This sort of defect wasn't checked systematically, but donors' levels deeper than 0.1 eV were 0.3 eV from measured ones on average, and anion vacancies' 0.5 eV."}, "notes": ["Charges from +1 to −1 were calculated, in a supercell of 208 atoms whose images lie 10.9 Å apart. There, at one mean-value k-point, away from Γ, VASP relaxed eleven defect structures with PBEsol, and then, with r²SCAN, the best at each charge that the defect held. A relaxation stops, often at its first step in the second functional, once it is predicted to gain under 4 meV more in the first or 8 meV in the second, and that gain is counted. One that runs out of steps may have up to 50 meV left. The size correction (after Kumagai and Oba) uses a static permittivity of 31 to 56 by axis.", "Only its likeliest places were calculated, so a lower one may have been missed. Only the nearest neighbours are listed, so longer bonds may be left out.", "In such a compound of Bi and W, HSE06's gap may be too wide as well as too narrow, and the levels' depths err with it."], "values": {"host_band_gap_eV": 3.57, "stable_charges": [1, -1], "further_charges_may_be_stable": true, "transition_levels": [{"charges": "+1/-1", "above_valence_band_eV": 3.07, "below_conduction_band_eV": 0.49}]}, "structure": {"cell": {"a": 23.837, "b": 5.437, "c": 5.458}, "sites": [["Bi", "8d", 0.1963, 0.2282, 0.134], ["W", "8d", 0.0764, 0.2543, 0.6666], ["O", "4c", 0, 0.6911, 0.25], ["O", "8d", 0.0655, 0.0423, 0.4256], ["O", "8d", 0.0879, 0.4695, 0.9937], ["O", "8d", 0.1514, 0.1809, 0.7269], ["O", "8d", 0.2498, 0.0121, 0.414]], "relaxed_in": "r²SCAN", "starting_structure": "a measured one from the Crystallography Open Database"}, "ground_state": {"method": "r²SCAN", "program": "our DFT code", "energy_above_hull_meV_per_atom": 0, "magnetic_order": "none"}, "notes_on_the_results": {"notes": ["VASP then ran HSE06 on five of the defect's structures and on the perfect cell, with the atoms held. Those are the states that were stable in r²SCAN or might become so, and the hybrid hasn't tested any other charge. The valence-band top is the perfect cell's highest level, moved by r²SCAN's step from its k-point to the true top, and the gap of 3.6 eV is HSE06's by our DFT code. These values leave out spin–orbit coupling, which narrows the ground state's gap by 0.09 eV.", "As the Fermi level rises through the gap, the defect's charge goes from +1 to −1. (+1/−1) lies 3.07 eV above the valence-band top and 0.49 eV below the conduction-band bottom. It takes more than one electron at once, but there the charge 0 lies 0.02 eV higher, so near that a negative U isn't shown.", "Counting from the valence-band top, the study from r²SCAN's energies, in the same gap, has (+1/0) at 3.20 eV; (0/−1) at 3.38 eV. That study's energy at a charge of 0 isn't plain r²SCAN's, whose self-interaction tends to spread a carrier. The trapped electron's energy is taken from its orbital, as calculated in the same structure without that carrier. Not all of that study's levels are settled.", "At a charge of +1, it has 1 O at 0.98 Å. At a charge of −1, it has 1 O at 0.99 Å.", "With self-interaction taken out, the study in r²SCAN traps an electron 0.37 eV from the conduction-band bottom, at a charge of 0. Methods can differ by half an eV or more on such a carrier, even on one structure.", "In r²SCAN the lowest state at a charge of −1 came from the proton's own structure, and lies 0.60 eV below the best from the other starting structures. From +1 to that state the H stays bonded to O, and the highest filled orbital then has its largest share, 13%, on one W.", "The remaining notes are on the crystal's structure and ground state.", "Without spin–orbit coupling, a wide gap in r²SCAN of an oxide of Bi is typically within about 10% of the measured edge of absorption."]}, "run_times": {"this_property": ["Our DFT code, r²SCAN single point (52 atoms, 18 k-points): 34 s on 4 vCPUs (AMD EPYC).", "Our DFT code, HSE06 single point with band energies (52 atoms, 18 k-points, bands at 4 k-points): 5.3 min on 32 vCPUs (AMD EPYC).", "Our DFT code, r²SCAN single point with band energies (52 atoms, 30 k-points, bands at 4 k-points): 18 s on 16 vCPUs (AMD EPYC).", "Our DFT code, r²SCAN DFPT Γ-point phonons, permittivity and Born charges with their ground state (52 atoms, 24 k-points, further k-points of its own for the field's response): 6.8 min on 16 vCPUs (AMD EPYC).", "pydefect, finite-size charge corrections, 19 runs: 3 to 7 s each on 4 vCPUs, summing to 83 s.", "Its runs, timed or not, include those on the perfect crystal, and the semilocal search for the defect's structures."]}}